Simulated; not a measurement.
{"formula": "MgCoGe2O6", "space_group": "P-1", "property": "band gap", "method": {"name": "HSE06, without phonons or spin–orbit coupling", "program": "dft", "known_error": "In our tests on 44 magnetic insulators of 3d metals, HSE06 missed the measured gap, mostly an edge of absorption, by 0.7 eV on average, and was usually too wide."}, "notes": ["Whether the gap is direct is judged in the zone of the magnetic cell, which is twice as large as the crystal's primitive cell and folds its bands.", "Excitations within a partly filled d shell can absorb light far below this gap.", "The remaining notes are on the crystal's structure and ground state.", "r²SCAN+U can choose the wrong magnetic order, or give one to a crystal that really has none.", "With a U, an order of the d orbitals can distort a crystal far more than it really does."], "values": {"band_gap_eV": 3.27, "gap_type": "indirect", "least_direct_gap_eV": 3.34, "sizes_of_the_largest_moments_within_atomic_spheres_μB": {"Co": 2.62}}, "structure": {"cell": {"a": 5.169, "b": 6.581, "c": 6.586, "alpha": 85.66, "beta": 82.48, "gamma": 82.18}, "sites": [["Mg", "2i", 0.2503, 0.2321, 0.2694], ["Co", "2i", 0.2491, 0.5905, 0.9065], ["Ge", "2i", 0.2097, 0.104, 0.7937], ["Ge", "2i", 0.2913, 0.7076, 0.3957], ["O", "2i", 0.099, 0.9316, 0.2907], ["O", "2i", 0.117, 0.6417, 0.625], ["O", "2i", 0.1346, 0.2903, 0.9747], ["O", "2i", 0.3652, 0.5251, 0.2115], ["O", "2i", 0.3852, 0.8744, 0.859], ["O", "2i", 0.3999, 0.2084, 0.5694]], "relaxed_in": "r²SCAN+U (U = 2.3 eV on Co)", "starting_structure": "a calculated one from the Materials Project"}, "ground_state": {"method": "r²SCAN+U", "program": "dft", "energy_above_hull_meV_per_atom": 8, "band_gap_eV": 2.49, "magnetic_order": "antiferromagnetic"}, "notes_on_the_results": {"notes": ["The remaining notes are on the crystal's structure and ground state.", "The crystal's structure is within 0.1 Å of space group C2/c.", "The crystal's relaxation began in space group C2/c with 20 atoms in the primitive cell, and didn't keep that symmetry."]}, "run_times": {"this_property": ["HSE06 single point with band energies (40 atoms, 16 k-points, bands at 4 k-points, spin-polarised): 79 s on 32 vCPUs (AMD EPYC)."]}}